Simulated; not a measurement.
{"step": "ScCp2Cl* + Al(CH3)3* → ScCp2* + Al(CH3)3Cl*", "abbreviations": {"Cp": "cyclopentadienyl, C5H5"}, "face": "Al₃Sc(111)", "about": "Part of a network of reactions for the thermal atomic layer deposition of Al3Sc on itself. The slab was cut from the crystal at rev-vdW-DF2's lattice (a = 4.094 Å), and is 7.3 Å thick, with its lowest 50% of atoms held and Al and Sc outermost. In rev-vdW-DF2 it had the lowest surface energy of 9 endings of 5 low-index faces that aren't polar, each in its smallest cell, at chemical potentials midway between those of the film's equilibria with its two neighbouring solids. In rev-vdW-DF2's tests of this slab with Cl, CO and an adatom, a finer k-mesh than the energies' moved an energy of adsorption by up to 0.03 eV (2.3%), a wider cell (where the site was the same) by 0.04 eV (2.8%), and more held layers by 0.11 eV (7.6%), where the percentages are of those energies' mean size.", "method": "Plane-wave PAW DFT in our DFT code. rev-vdW-DF2 made the structures and vibrations, from starts that learned potentials proposed, and r²SCAN+rVV10, optB88-vdW and RPBE are single points on those structures. optB88-vdW is close kin to rev-vdW-DF2, so their agreement shows little, and RPBE has no dispersion, so it binds large fragments too weakly. A star marks what is adsorbed. Each fragment is alone in its cell on a clean face, where a film that grows is crowded and rough. Energies are electronic, with no zero-point energy unless they say so. The slab is Al84Sc28, with its lowest 56 atoms held, in a cell of 2.03 nm² by 27.5 Å, with a dipole correction. Its k-mesh is 2×2 shifted for structures and 2×2 shifted for energies, which are extrapolated from a Gaussian smearing of 0.2 eV. Each energy had a search for lower electronic states. rev-vdW-DF2's also tested for a magnet, and the other methods have spin only where it found one. Wavenumbers are with the slab held still, so by the reduced mass the stretch of a bond to one of its atoms is too low, by up to about half where that atom is much the lighter. Reactants and products are each at their lowest found, and apart, from runs that aren't among those timed here. For a metal complex that any cycle doses, a whole silane, H2, O2, O3 and N2O, that is only among the forms in which it lands from the gas. Atoms count as bonded within 1.22 times the sum of their covalent radii plus 0.1 Å, and hollows of different stacking aren't told apart.", "search": "The learned potential PET-MAD began 18 scans and 40 guesses with the bonds half made, and refined the lowest, which it also tried at 24 other places. Another learned potential climbed from 32 copies of the lowest tops. DFT tried 2 of the lowest paths, and a lower one may exist. Moves between sites and conformers are taken to be faster than the step. One calculator jumped between all these structures, which is the likely cause of any warning on its trajectory's energy.", "known_errors": ["Against 15 barriers of small molecules on Ru, Rh, Ir and NiAl, derived from measurements (three are those of functionals that match molecular beams, one of them RPBE), the mean absolute error was 0.41 eV (46% of the mean size) in rev-vdW-DF2, 0.50 (55%) in r²SCAN+rVV10, 0.35 (39%) in optB88-vdW and 0.16 (18%) in RPBE. On average rev-vdW-DF2 put the 7 from the gas 0.56 eV (77%) too low, the 5 splittings on the surface 0.29 eV (31%) too low and the 3 recombinations 0.28 eV (22%) too high. In rev-vdW-DF2, 29 differences between them of over 0.2 eV (0.87 on average) were 58% off, and 86% had the right sign. So rev-vdW-DF2 missed our pass mark (0.2 eV and 25%, with differences under 50% off and 85% right in sign). RPBE met it. Trends between faces are barely tested. No measured case had a halogen, a precursor or a large ligand, or was on Mo or a silicide.", "In all 26 whole reactions that were checked against tabulated enthalpies (of metal halides, carbonyls and RuO₄), all four methods put the way from the gaseous precursor to the film too far uphill, by a mean 1.6 to 1.9 eV a molecule (47% to 57% of the mean size). Their spread doesn't show this error, and how it's shared among the steps is unknown.", "A random 162 steps were searched again on PET-MAD alone, about three times as hard and from another seed. In rev-vdW-DF2 its top was over 0.1 eV lower (about 14% of a typical barrier) in 24, and that much higher in 11. Only 10 of the lower ones were converged saddles that lead to the products, and those were at most 0.5 eV lower.", "As a test of the program alone, VASP made r²SCAN+rVV10 single points on the same structures for 1099 steps of smaller fragments without spin. Its barriers differed from our DFT code's by a mean 0.004 eV (0.6% of their mean size), and by at most 0.03."], "outcome": "On the lowest proposed path DFT couldn't converge this step's saddle, so the barrier is only an estimate, which may be too high or too low. The top is no stationary point: DFT relaxed it with its reacting coordinates held where PET-MAD's path was highest, and with springs on any other bond within the adsorbate that was about to part. ", "reaction_energy_eV": {"rev-vdW-DF2": 0.4, "r²SCAN+rVV10": 0.46, "optB88-vdW": 0.46, "RPBE": 0.72, "range": "0.32 eV, 63% of their mean size (0.06 eV without RPBE)", "signs": "agree"}, "in_rev-vdW-DF2": {"apart": {"ScCp2Cl*": "Cl to 1 Sc", "Al(CH3)3*": "Al to 2 Al and 1 Sc; C to 1 Sc; H to 1 Sc", "Al(CH3)3Cl*": "Cl to 1 Al and 1 Sc", "ScCp2*": "Sc to 3 Al and 1 Sc; C to 1 Sc (×5)"}, "at_the_top": {"bonds_to_the_slab_Å": {"Sc1–Al(s)": [3.08], "Sc1–Sc(s)": [3.7], "C10–Sc(s)": [2.75], "H11–Sc(s)": [2.17], "Cl22–Sc(s)": [2.63]}, "own_bonds_Å": {"Sc1–C2": 2.48, "Sc1–C4": 2.46, "C2–C4": 1.41, "Sc1–C6": 2.48, "C4–C6": 1.43, "Sc1–C8": 2.5, "C6–C8": 1.41, "Sc1–C10": 2.47, "C2–C10": 1.42, "C8–C10": 1.43, "Sc1–C12": 2.47, "Sc1–C14": 2.48, "C12–C14": 1.42, "Sc1–C16": 2.5, "C14–C16": 1.42, "Sc1–C18": 2.5, "C16–C18": 1.42, "Sc1–C20": 2.48, "C12–C20": 1.42, "C18–C20": 1.41, "Cl22–Al23": 2.45, "Al23–C24": 1.99, "Al23–C28": 1.98, "Al23–C32": 1.99}, "bader_charge_e": -0.45, "bader_charges_e": {"Sc1": 1.61, "C2": -0.14, "C4": -0.15, "C6": -0.12, "C8": -0.15, "C10": -0.28, "C12": -0.13, "C14": -0.15, "C16": -0.16, "C18": -0.15, "C20": -0.15, "Cl22": -0.83, "Al23": 2.29, "C24": -0.69, "C28": -0.7, "C32": -0.67}, "work_function_eV": {"clean": 4.43, "with_it": 4.32}, "d_band_centre_of_the_bonded_atoms_when_clean_eV": 1.96, "largest_move_of_a_slab_atom_Å": 0.22, "wavenumbers_cm-1": "31i 13 28 38 50 54 60 67 76 80 89 93 102 109 122 132 138 147 161 165 179 183 195 222 224 249 257 291 329 373 502 543 559 564 588 592 597 599 610 616 677 687 704 708 774 780 795 803 818 823 825 833 855 859 887 899 926 977 993 1009 1029 1041 1043 1053 1059 1126 1128 1167 1169 1172 1221 1240 1340 1352 1362 1366 1390 1393 1398 1404 1406 1411 1416 1419 1425 1429 2814 2892 2897 2917 2953 2954 2973 2979 2983 2994 3077 3108 3120 3131 3133 3141 3143 3150 3154"}}, "notes": ["ScCp2Cl* is taken as it lands from the gas, with no full bond from its Sc to the slab. A form with one may be much lower, and may be the one in which it lands on another face.", "Whatever has over nine atoms other than H is in a wider cell than the rest. Each energy is taken against its own cell's clean slab."], "run_times": ["a search for a fragment's poses with the learned potential PET-MAD (134 atoms): 1,449 s on 16 vCPUs (Intel Xeon).", "a search for a step's saddles with the learned potential PET-MAD (147 atoms): 4,548 s on 16 vCPUs (AMD EPYC).", "rev-vdW-DF2 search for a saddle and its ends in our DFT code, with the learned potential PET-MAD choosing the steps (147 atoms): 4,789 s on 16 vCPUs (AMD EPYC).", "rev-vdW-DF2 relaxation of a slab in our DFT code (112 atoms): 53 s on 16 vCPUs (AMD EPYC).", "rev-vdW-DF2 single point on a slab in our DFT code, with a search for lower electronic states, 3 runs (112 to 147 atoms): 47 to 405 s each on 16 vCPUs (AMD EPYC).", "r²SCAN+rVV10 single point on a slab in our DFT code, with a search for lower electronic states, 2 runs (112 to 147 atoms): 153 to 352 s each on 16 vCPUs (AMD EPYC, Intel Xeon).", "optB88-vdW single point on a slab in our DFT code, with a search for lower electronic states, 2 runs (112 to 147 atoms): 37 to 394 s each on 16 vCPUs (AMD EPYC, Intel Xeon).", "RPBE single point on a slab in our DFT code, with a search for lower electronic states, 2 runs (112 to 147 atoms): 37 to 65 s each on 16 vCPUs (AMD EPYC).", "searches for saddles and their ends with a learned potential, and not DFT (147 atoms): 31 s on one shared H100.", "rev-vdW-DF2 force constants of an adsorbate by finite differences in our DFT code, 6 runs (147 atoms): 1,012 to 3,949 s each on 16 vCPUs (AMD EPYC, Intel Xeon)."]}